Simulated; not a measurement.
{"material": "amorphous SiO₂/largely crystalline HfO₂ with an oxide layer of 50% Al and 50% Na", "family": "dipole layers between amorphous silica and largely crystalline hafnia", "design": {"dopant": "Na", "codopant": "Al", "share": 50}, "added_cations_1e14_per_cm2": {"Al": 3.63, "Na": 3.63}, "method": "Learned potentials made this structure. NEP89 quenched the two films, and PET-MAD relaxed them, and then, with every mass set to 25 u, melted the middle of the stack at 5000 K, held it at 3200 K for 4.5 ps, cooled it to 1400 K in 9 ps and then to 100 K, and relaxed it. r²SCAN in our DFT code at 500 eV (PAW, Γ point, dipole correction) then relaxed it for up to 12 steps, towards 0.12 eV/Å. Atoms tagged 0 stayed where the potentials put them, and those tagged 2 moved as one body. The undoped stacks' and crystalline oxides' values were calculated beforehand in our DFT code, with the same PAW files. A threshold shift is the vacuum step of a blank, which is the same stack with a layer of HfO₂, less this stack's.", "check_against_measurements": {"summary": "This method missed its check against measured shifts twice. At first, against the stack with no layer, only three of La, Al, Y, Mg and Sc had the right sign, where four were asked. The blank was brought in after that, and Ti, Ta, Sr and three lanthanides were tried, the last with Y standing in for them in the melt. Differences between layers were then 0.32 V off (root mean square), where 0.25 was allowed and predicting no change gives 0.44. Against the blank, ten of the 11 shifts were too negative, and two of the three measured as positive weren't reproduced. The most negative shift was about twice the largest reported for it, and for the four new elements with negative measured shifts, differences were no better than predicting none. So the check supports a large change's direction, and not its size. Most measured doses are unknown, and two values are inferred from abstracts. The other elements, and the gap, thickness and energy, are unchecked.", "properties": {"threshold shift": {"bar": "missed, with differences between layers 0.32 V off, where 0.25 was allowed and predicting no change gives 0.44, and two of three measured positive shifts not reproduced", "least_change_taken_as_resolved": "0.75 V"}}}, "limits": "There is no silicon channel, gate metal or fixed charge, and the layer was put at the interface by hand. The potentials have no explicit long-range electrostatics. PET-MAD's energies favour large dipoles more than r²SCAN's do, so it probably exaggerates differences between layers. The slab's free faces can set its gap. The melt's height is fixed by an assumed volume for each oxide, which the added thickness mostly repeats.", "zero_of_the_shifts": "The blank only adds HfO₂ to HfO₂, which should shift nothing, yet its vacuum step lies 0.26 ± 0.05 V from that of the stack with no layer, for an unknown cause. So the zero of these shifts is unsure by about that much, and those from the blank were mostly more negative than the measured ones.", "cells": 125, "threshold_shift_V": {"mean": -0.811, "standard_error": 0.077}, "added_thickness_angstrom": {"mean": 1.756, "standard_error": 0.022}, "slab_gap_r2SCAN_plus_HSE06_opening_eV": {"mean": 4.794, "standard_error": 0.047}, "energy_per_cation_from_crystalline_oxide_eV": {"mean": -0.556, "standard_error": 0.03}, "single_cells_shifts_V": [-1.0, 0.12, -1.29, -1.3, -1.66, 0.16, -0.03, -0.46, -1.32, -1.42, -2.09, -0.69, -0.26, 0.47, -0.39, -1.53, -0.08, -1.19, -0.54, -0.49, -1.34, -1.01, -0.58, 0.13, -0.49, 1.09, -0.93, -0.13, -1.32, -1.31, -0.66, -0.51, -2.98, 0.25, -2.45, -0.94, -0.04, -0.74, -2.25, -0.44, -2.19, -0.48, -1.42, 0.11, -0.26, -0.31, -0.89, 1.36, -1.06, -2.7, -0.13, -2.83, -0.6, -1.65, 1.56, 0.2, -1.17, -0.71, -2.4, -2.08, -0.71, -0.16, -1.95, -0.96, -2.09, 0.07, 0.0, -1.87, -0.74, -1.13, -1.77, 1.13, -0.77, -0.43, -0.86, 0.29, -0.18, -1.63, -0.27, -1.14, -0.72, 0.19, -1.7, -1.94, -2.16, -1.52, 0.22, -1.43, -0.94, -1.44, -1.56, -0.9, -0.07, -0.7, -1.46, -0.36, -0.29, 0.14, -1.53, -0.2, -0.8, -0.48, -0.33, -1.28, -1.87, -1.5, -0.18, 0.84, -2.01, -1.0, -0.85, -0.77, -1.17, -0.23, -1.79, -1.55, -1.26, -0.16, 0.41, -0.46, 0.18, -0.94, -0.13, -0.93, -0.29], "report": "Means over 125 cells, each ± its standard error. Learned potentials melted, quenched and relaxed them, and r²SCAN relaxed their middles further.\nLeft out: 3 because an atom of the melt reached an outer face.\nThreshold shift from the blank: −0.81 ± 0.08 V. Single cells scatter by 0.86 V, with quartiles of −1.42, −0.77 and −0.20 V.\nThat is a dipole of −0.30 ± 0.03 D for each added cation, counted positive where the hafnia's side is positive.\nFrom the stack with no layer, the shift would be −0.54 ± 0.09 V. The check against measurements didn't settle which zero is better.\nFormal ionic charges on the same atoms, with no electronic screening, would give −0.49 ± 0.28 V from the blank.\nIn 4 of the cells, HSE06 at fixed atoms moves the shift by −0.00 ± 0.02 V. That isn't included.\nMeasured with Al alone, in other stacks: +40 mV for each 10¹⁴/cm² (Suarez-Segovia et al., IEEE Electron Device Letters), and +0.12 V for 0.56 nm of its oxide (Zheng et al., IEEE Transactions on Electron Devices, 2022).\nNo measured shift was compared for Na.\nAl: effective coordination number 4.1, with Al–O bonds of 1.78 Å. Of its oxygens, 39% also bind Si and 61% Hf. Its depths have a standard deviation of 1.7 Å.\nNa: effective coordination number 4.2, with Na–O bonds of 2.40 Å. Of its oxygens, 60% also bind Si and 48% Hf. Its depths have a standard deviation of 2.3 Å.\nAgainst the stack with no layer, Si–O–Si bridges change by −1.1 ± 0.2 a cell, and oxygens on just one Si by +2.4 ± 0.3. Against the blank, whose HfO₂ itself opens about two bridges, they change by +0.9 ± 0.2 and −1.7 ± 0.3.\nThickness added to the stack with no layer: +1.76 ± 0.02 Å. The melt was held 1.76 Å taller, by an assumed 24.3 Å³ for each added cation with its oxygen, so this thickness mostly repeats an input.\nGap of the whole slab: 4.79 ± 0.05 eV, against 5.09 in the blank. It is r²SCAN's mean of 3.80 eV, plus the 1.00 eV that HSE06 adds in 4 of the cells.\nIn r²SCAN the highest filled state lies 94% on O, with 23% in the two unmelted outer layers. In r²SCAN the lowest empty state lies 50% on O, 39% on Hf, 9% on Si, with 67% in the two unmelted outer layers. A state's shares are as our DFT code divides it among the atoms, and another division would give other shares.\nEnergy to take in a cation from Al₂O₃ (space group 167, relaxed in r²SCAN in VASP) and Na₂O (space group 225, relaxed in r²SCAN in VASP): −0.56 ± 0.03 eV. It includes what the fast quench leaves in the glass.\nr²SCAN's root mean square force on the melted atoms was 0.22 eV/Å before it relaxed them. The largest force left in a cell has a median of 0.10 eV/Å, and is at most 1.48.", "run_times": ["melt and quench of 2 cells with the learned potential PET-MAD, 64 runs (160 atoms): 2,497 to 6,176 s each on 4 vCPUs (AMD EPYC, Intel Xeon).", "r²SCAN relaxation in our DFT code, 125 runs (160 atoms): 102 to 936 s each on 16 vCPUs (AMD EPYC, Intel Xeon).", "HSE06 single point in our DFT code, 4 runs (160 atoms): 386 to 855 s each on 16 vCPUs (AMD EPYC, Intel Xeon)."]}